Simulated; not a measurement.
{"material": "amorphous Pr₂Zr₂O₇ on 4H-SiC", "family": "amorphous insulators on GaN and silicon carbide", "design": {"channel": "4H-SiC", "host": "Zr", "guest": "Pr", "share": 0.5, "nitrogen": 0}, "what": "one cell of amorphous Pr₂Zr₂O₇", "formula": "Pr18Zr18O63", "method": "Quenched from the melt with the learned potential PET-MAD, which also gave the vibrations, and relaxed with its cell in r²SCAN (our DFT code). The gap with vibrations is from one snapshot, so its difference from the gap at rest is noisy. A gap is at Γ. It passes over one filled level for every 20 anions, and up to as many empty ones that are spread over fewer than ten atoms. The optical permittivity is from r²SCAN in VASP.", "check_against_measurements": {"summary": "Barriers for holes were compared with 18 photoemission values from three groups, mostly of simple oxides on GaN. A change of insulator within one group's values was 0.63 eV off, against 1.03 eV for predicting no change, but among the metal oxides alone it was hardly better than predicting no change. Barriers for electrons failed the same check (1.6 eV off, no better than no change), and oxynitrides, the interface's own dipole and the other properties are unchecked.", "properties": {"barrier for holes": {"bar": "missed, with an error in a change of 0.63 eV, where 0.5 was allowed and predicting no change gives 1.03", "least_change_taken_as_resolved": "0.65 eV"}}, "failed": {"barrier for electrons": "an error in a change of 1.63 eV, against a bar of 0.50 and 1.60 for predicting no change"}}, "known_limit": "Against 12 measured cases on GaN and SiC, ten of this method's conduction edges were within about 0.8 eV, as often high as low. MgO's was about 3 eV too low, and that of an oxide of Al and Ti 1.5 eV too high. So a change in the barrier for electrons between insulators was no better than predicting none. Where our DFT code holds a lanthanide's 4f shell in the core, it uses pslibrary's PAW files with an added f projector. That projector was set by agreement with VASP, so a repeat in VASP isn't wholly independent.", "caveats": ["The learned potential treated Pr as La. DFT has Pr with its 4f shell in the core, so the edges leave out any 4f levels.", "By our own rule, a cell is partly crystallised if its cations' strongest Bragg peak is over half a perfect crystal's. Glassy ones have 0.15 to 0.4 of it, and some lie between.", "The hybrid's gaps of these glasses can miss those of real films by about 2 eV either way. Silica's is 9.9 eV against a measured 8.9 (Afanas'ev and Stesmans, 2000), and MgO's barriers on GaN are 2.3 eV for holes and 0.1 for electrons, against a measured 1.2 and 2.8 (Supardan and colleagues, 2019)."], "quench_ps": 14.1, "partly_crystallised": false, "density_g_cm3": 6.041, "optical_permittivity_zz": 4.343, "gap_ev": {"r2scan": 4.238, "hse06": 5.241, "dielectric_dependent_pbe0": 5.819, "dielectric_dependent_pbe0_with_vibrations": 5.7}, "cations": {"Pr": {"anions_around": 7.556, "median_bond_angstrom": 2.486}, "Zr": {"anions_around": 6.111, "median_bond_angstrom": 2.098}}, "largest_force_left_ev_angstrom": 0.057, "structure_from_learned_potential": {"lattice_angstrom": [[11.309, 0.0, 0.0], [0.0, 11.309, 0.0], [0.0, 0.0, 11.309]], "sites_fractional": [["O", 0.1608, 0.8542, 0.8076], ["Pr", 0.3549, 0.7396, 0.4744], ["Pr", 0.6463, 0.8693, 0.0664], ["O", 0.4486, 0.2457, 0.9394], ["O", 0.0611, 0.737, 0.4526], ["O", 0.5978, 0.3012, 0.1474], ["O", 0.0155, 0.6635, 0.7006], ["Pr", 0.3149, 0.1094, 0.5181], ["O", 0.4416, 0.0516, 0.3741], ["O", 0.7223, 0.4689, 0.9515], ["Zr", 0.1086, 0.802, 0.6306], ["O", 0.1088, 0.444, 0.0202], ["O", 0.7377, 0.6163, 0.7772], ["O", 0.4296, 0.5471, 0.5361], ["O", 0.2177, 0.6328, 0.1292], ["Pr", 0.1198, 0.2972, 0.3215], ["O", 0.9975, 0.3925, 0.8307], ["O", 0.65, 0.6504, 0.0861], ["Zr", 0.1106, 0.9282, 0.3555], ["O", 0.3537, 0.3337, 0.2565], ["O", 0.1997, 0.0862, 0.3274], ["Pr", 0.0454, 0.5309, 0.5366], ["O", 0.7814, 0.5847, 0.2699], ["O", 0.0674, 0.98, 0.1812], ["Zr", 0.0775, 0.2765, 0.9678], ["O", 0.9822, 0.1711, 0.7851], ["O", 0.4399, 0.9992, 0.7969], ["O", 0.5035, 0.8055, 0.2347], ["Zr", 0.6029, 0.6282, 0.2613], ["Zr", 0.5006, 0.1928, 0.2653], ["Pr", 0.3622, 0.786, 0.8194], ["Zr", 0.5966, 0.938, 0.7106], ["O", 0.4266, 0.5764, 0.2334], ["O", 0.2693, 0.5761, 0.881], ["O", 0.451, 0.7265, 0.9976], ["O", 0.1712, 0.2386, 0.1216], ["O", 0.9878, 0.728, 0.2142], ["Pr", 0.6253, 0.621, 0.5945], ["O", 0.1692, 0.4631, 0.6847], ["O", 0.9898, 0.9363, 0.6689], ["O", 0.4153, 0.2356, 0.6854], ["Zr", 0.349, 0.1548, 0.8334], ["Pr", 0.807, 0.4069, 0.736], ["O", 0.6291, 0.7208, 0.411], ["Zr", 0.3569, 0.7564, 0.1455], ["Zr", 0.1095, 0.2887, 0.6838], ["Pr", 0.8551, 0.5863, 0.0777], ["O", 0.9446, 0.9658, 0.4065], ["Zr", 0.6015, 0.6141, 0.9072], ["Zr", 0.086, 0.0191, 0.8053], ["O", 0.1924, 0.2769, 0.5181], ["Pr", 0.848, 0.7565, 0.3849], ["O", 0.9268, 0.2079, 0.0322], ["O", 0.8242, 0.5486, 0.529], ["Zr", 0.2368, 0.0678, 0.1323], ["Zr", 0.5756, 0.258, 0.59], ["O", 0.9576, 0.9699, 0.9208], ["O", 0.4066, 0.0988, 0.1449], ["O", 0.2231, 0.3036, 0.8456], ["O", 0.491, 0.6304, 0.7653], ["Zr", 0.4124, 0.4543, 0.3783], ["Pr", 0.3789, 0.4609, 0.7333], ["O", 0.7499, 0.269, 0.5591], ["Zr", 0.8276, 0.1126, 0.9086], ["O", 0.1929, 0.0908, 0.9446], ["Pr", 0.8482, 0.7933, 0.803], ["O", 0.2349, 0.7938, 0.2986], ["Zr", 0.6055, 0.3285, 0.9774], ["Pr", 0.8398, 0.0619, 0.5793], ["O", 0.7625, 0.0091, 0.771], ["Pr", 0.3181, 0.448, 0.0662], ["Pr", 0.853, 0.0821, 0.2192], ["Pr", 0.5994, 0.9369, 0.3999], ["O", 0.7174, 0.2465, 0.8562], ["O", 0.9257, 0.2421, 0.3246], ["O", 0.9707, 0.3475, 0.5907], ["O", 0.202, 0.1166, 0.7026], ["Pr", 0.057, 0.8259, 0.0412], ["O", 0.0172, 0.4917, 0.3227], ["O", 0.2424, 0.5429, 0.3922], ["Zr", 0.1264, 0.6343, 0.282], ["O", 0.4786, 0.2835, 0.4428], ["O", 0.7514, 0.8884, 0.2555], ["O", 0.7396, 0.8731, 0.5804], ["O", 0.6254, 0.817, 0.847], ["Pr", 0.7994, 0.3985, 0.3869], ["O", 0.208, 0.918, 0.5144], ["O", 0.4916, 0.4705, 0.9451], ["O", 0.268, 0.8906, 0.0685], ["O", 0.7334, 0.0542, 0.0424], ["O", 0.8243, 0.7821, 0.0067], ["O", 0.6622, 0.1242, 0.3123], ["O", 0.6024, 0.0778, 0.5913], ["Zr", 0.1008, 0.5421, 0.8503], ["O", 0.4922, 0.8348, 0.6032], ["O", 0.9986, 0.6567, 0.9347], ["O", 0.5929, 0.4791, 0.3679], ["O", 0.2593, 0.7097, 0.6436], ["O", 0.5954, 0.4127, 0.6793]]}, "structure_after_r2scan": {"lattice_angstrom": [[11.272, 0.215, 0.123], [0.215, 11.197, 0.1], [0.123, 0.1, 11.301]], "sites_fractional": [["O", 0.163, 0.8523, 0.8092], ["Pr", 0.3605, 0.7395, 0.4673], ["Pr", 0.6443, 0.8698, 0.0684], ["O", 0.443, 0.2506, 0.9392], ["O", 0.0589, 0.7426, 0.4558], ["O", 0.5921, 0.2913, 0.1437], ["O", 0.0181, 0.6658, 0.7007], ["Pr", 0.3112, 0.1094, 0.517], ["O", 0.439, 0.0477, 0.3719], ["O", 0.7256, 0.4623, 0.9573], ["Zr", 0.1138, 0.8024, 0.631], ["O", 0.0858, 0.4486, 0.0218], ["O", 0.7437, 0.6126, 0.7808], ["O", 0.4401, 0.5494, 0.5342], ["O", 0.232, 0.6191, 0.1316], ["Pr", 0.1163, 0.2913, 0.3173], ["O", 0.9935, 0.3985, 0.8273], ["O", 0.6513, 0.6475, 0.0887], ["Zr", 0.1068, 0.9277, 0.3562], ["O", 0.3486, 0.3454, 0.2531], ["O", 0.1976, 0.0842, 0.3257], ["Pr", 0.0496, 0.5349, 0.5364], ["O", 0.7902, 0.581, 0.2702], ["O", 0.0627, 0.9822, 0.1834], ["Zr", 0.0631, 0.2782, 0.9673], ["O", 0.9829, 0.1772, 0.7925], ["O", 0.4387, 0.9989, 0.7973], ["O", 0.5048, 0.8141, 0.2302], ["Zr", 0.6097, 0.625, 0.2654], ["Zr", 0.4967, 0.1916, 0.2656], ["Pr", 0.3657, 0.7905, 0.8172], ["Zr", 0.5978, 0.9367, 0.7101], ["O", 0.427, 0.5999, 0.2636], ["O", 0.2661, 0.5718, 0.8815], ["O", 0.4562, 0.7301, 0.9954], ["O", 0.1711, 0.243, 0.115], ["O", 0.9929, 0.7232, 0.214], ["Pr", 0.6288, 0.6305, 0.6017], ["O", 0.1728, 0.461, 0.6824], ["O", 0.9943, 0.9431, 0.6701], ["O", 0.4133, 0.2415, 0.6848], ["Zr", 0.3476, 0.1587, 0.8347], ["Pr", 0.8054, 0.4039, 0.7328], ["O", 0.6279, 0.7186, 0.4115], ["Zr", 0.3629, 0.7524, 0.1463], ["Zr", 0.1076, 0.2919, 0.684], ["Pr", 0.8608, 0.5854, 0.0738], ["O", 0.937, 0.9682, 0.4053], ["Zr", 0.6031, 0.6121, 0.9121], ["Zr", 0.0884, 0.0199, 0.8065], ["O", 0.185, 0.2761, 0.5135], ["Pr", 0.8508, 0.7505, 0.3851], ["O", 0.9189, 0.2019, 0.0344], ["O", 0.827, 0.5582, 0.5299], ["Zr", 0.2354, 0.0646, 0.1306], ["Zr", 0.5744, 0.2612, 0.5861], ["O", 0.958, 0.9669, 0.9215], ["O", 0.4023, 0.1008, 0.1445], ["O", 0.2187, 0.3088, 0.8552], ["O", 0.495, 0.6325, 0.7682], ["Zr", 0.4111, 0.4564, 0.38], ["Pr", 0.3819, 0.4704, 0.7288], ["O", 0.7511, 0.2656, 0.5578], ["Zr", 0.8242, 0.1082, 0.9073], ["O", 0.191, 0.0893, 0.944], ["Pr", 0.852, 0.7919, 0.8055], ["O", 0.2333, 0.7918, 0.2957], ["Zr", 0.6053, 0.3254, 0.9763], ["Pr", 0.8372, 0.0593, 0.575], ["O", 0.7634, 0.0042, 0.7709], ["Pr", 0.3051, 0.4216, 0.0485], ["Pr", 0.8481, 0.0806, 0.2167], ["Pr", 0.6026, 0.935, 0.4009], ["O", 0.7158, 0.2449, 0.8477], ["O", 0.9229, 0.2406, 0.3191], ["O", 0.9676, 0.351, 0.5908], ["O", 0.2043, 0.1206, 0.7052], ["Pr", 0.0599, 0.8262, 0.0425], ["O", 0.0259, 0.4895, 0.3288], ["O", 0.2416, 0.5514, 0.4098], ["Zr", 0.1346, 0.6294, 0.2799], ["O", 0.4698, 0.2795, 0.4424], ["O", 0.7519, 0.885, 0.2541], ["O", 0.7405, 0.8662, 0.5779], ["O", 0.6285, 0.8163, 0.847], ["Pr", 0.8083, 0.4007, 0.3931], ["O", 0.2098, 0.9181, 0.5119], ["O", 0.4917, 0.4718, 0.9478], ["O", 0.2662, 0.8876, 0.0672], ["O", 0.7247, 0.0578, 0.0406], ["O", 0.8241, 0.7826, 0.0106], ["O", 0.6603, 0.1222, 0.3154], ["O", 0.6051, 0.0785, 0.5895], ["Zr", 0.0988, 0.5444, 0.8468], ["O", 0.4944, 0.836, 0.6049], ["O", 0.0001, 0.667, 0.9308], ["O", 0.5979, 0.4641, 0.3561], ["O", 0.2662, 0.7075, 0.6448], ["O", 0.5955, 0.4145, 0.6759]]}, "run_times": ["r²SCAN and HSE06 on the channel's crystal in our DFT code (8 atoms): 8 s on 16 vCPUs (Intel Xeon).", "melt, quench and vibrations of the glass with PET-MAD, 6 runs (99 atoms): 1,091 to 2,233 s each on 4 vCPUs (AMD EPYC, Intel Xeon).", "r²SCAN relaxation of the glass in our DFT code, 6 runs (99 atoms): 152 to 2,165 s each on 16 vCPUs (AMD EPYC, Intel Xeon).", "levels of the glass in our DFT code, once with HSE06 and twice with dielectric-dependent PBE0, 6 runs (99 atoms): 219 to 411 s each on 16 vCPUs (AMD EPYC, Intel Xeon).", "melt and quench of the insulator on the channel with PET-MAD, 10 runs (268 atoms): 625 to 1,461 s each on 16 vCPUs (AMD EPYC, Intel Xeon).", "r²SCAN relaxation of the stack in our DFT code, 10 runs (364 atoms): 320 to 1,356 s each on 16 vCPUs (AMD EPYC, Intel Xeon)."]}